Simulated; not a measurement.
{"formula": "BiRuO4", "space_group": "P2_1/c", "property": "shifts of the vibrations at Γ with pressure", "method": {"name": "harmonic modes at Γ, from force constants by displacements in r²SCAN, in cells with 2% less and more volume, with the shape and atoms relaxed, in the same magnetic order", "program": "The DFT code, with our own scripts for the modes and their slopes", "known_error": "We haven't tested a magnet's slopes against measurement, but in 14 insulators without moments, half of 62 measured slopes, all under 10 cm⁻¹ per GPa, were met within 0.4."}, "notes": ["A Grüneisen parameter is −d ln ν/d ln V, and a slope is that times the frequency over the bulk modulus, both at zero pressure and 0 K.", "Under 50 cm⁻¹ neither a Grüneisen parameter nor a slope counts as a value, since a small error in the forces can change them much.", "In our tests, two codes' Grüneisen parameters differed by up to 0.15 for lines above 170 cm⁻¹, and mostly by up to 0.4 for those from 90 to 150, and none under 90 was compared. For a line near 90 cm⁻¹ that pressure softens fast, they were −5.9 and −4.4.", "Polar modes are taken at their transverse frequencies.", "The cell's angles change too, so the axes' changes needn't add up to the volume's.", "Wavevectors q are in the reciprocal axes of the conventional cell.", "The vibrations are calculated without spin–orbit coupling, which can shift them with such heavy atoms.", "The remaining notes are on the crystal's structure and ground state.", "The magnetic orders were compared without spin–orbit coupling, which is strong on Ru, and can change which is lowest.", "r²SCAN can choose the wrong magnetic order, or give one to a crystal that really has none."], "caution": "Some of these results are doubtful; see the notes after them.", "structure": {"cell": {"a": 7.479, "b": 5.468, "c": 7.553, "beta": 101.46}, "sites": [["Bi", "4e", 0.164, 0.218, 0.3905], ["Ru", "4e", 0.3352, 0.7345, 0.2031], ["O", "4e", 0.1096, 0.5298, 0.1791], ["O", "4e", 0.1789, 0.0026, 0.134], ["O", "4e", 0.3295, 0.6565, 0.9502], ["O", "4e", 0.4431, 0.0879, 0.7874]], "relaxed_in": "r²SCAN", "starting_structure": "a calculated one from the Alexandria database"}, "values": {"highest_mode_slope_cm-1_per_GPa": 5.4, "highest_mode_gruneisen_parameter": 1.05, "least_gruneisen_parameter_of_modes_from_50_cm-1": -0.27, "modes": [{"frequency_cm-1": 50, "symmetry": "Bg", "allowed_in": "Raman", "gruneisen_parameter": null, "slope_cm-1_per_GPa": null, "kinetic_energy_and_motion": "Bi 90%"}, {"frequency_cm-1": 54, "symmetry": "Ag", "allowed_in": "Raman", "gruneisen_parameter": 5.5, "slope_cm-1_per_GPa": 2.1, "kinetic_energy_and_motion": "Bi 93%"}, {"frequency_cm-1": 61, "symmetry": "Au", "allowed_in": "infrared", "gruneisen_parameter": 4.1, "slope_cm-1_per_GPa": 1.8, "kinetic_energy_and_motion": "Bi 91%"}, {"frequency_cm-1": 84, "symmetry": "Ag", "allowed_in": "Raman", "gruneisen_parameter": 1.7, "slope_cm-1_per_GPa": 1.0, "kinetic_energy_and_motion": "Bi 95%"}, {"frequency_cm-1": 86, "symmetry": "Bg", "allowed_in": "Raman", "gruneisen_parameter": 0.5, "slope_cm-1_per_GPa": 0.3, "kinetic_energy_and_motion": "Bi 59%, Ru 21%, O 20%"}, {"frequency_cm-1": 88, "symmetry": "Bu", "allowed_in": "infrared", "gruneisen_parameter": 2.2, "slope_cm-1_per_GPa": 1.4, "kinetic_energy_and_motion": "Bi 80%"}, {"frequency_cm-1": 89, "symmetry": "Ag", "allowed_in": "Raman", "gruneisen_parameter": 1.4, "slope_cm-1_per_GPa": 0.9, "kinetic_energy_and_motion": "Bi 92%"}, {"frequency_cm-1": 94, "symmetry": "Bg", "allowed_in": "Raman", "gruneisen_parameter": 3.4, "slope_cm-1_per_GPa": 2.3, "kinetic_energy_and_motion": "Bi 84%"}, {"frequency_cm-1": 95, "symmetry": "Bu", "allowed_in": "infrared", "gruneisen_parameter": 2.3, "slope_cm-1_per_GPa": 1.5, "kinetic_energy_and_motion": "Bi 47%, O 36%, Ru 17%"}, {"frequency_cm-1": 107, "symmetry": "Bu", "allowed_in": "infrared", "gruneisen_parameter": 2.5, "slope_cm-1_per_GPa": 1.9, "kinetic_energy_and_motion": "Bi 50%, Ru 35%, O 15%"}, {"frequency_cm-1": 119, "symmetry": "Au", "allowed_in": "infrared", "gruneisen_parameter": 2.8, "slope_cm-1_per_GPa": 2.3, "kinetic_energy_and_motion": "Bi 52%, O 34%"}, {"frequency_cm-1": 129, "symmetry": "Bg", "allowed_in": "Raman", "gruneisen_parameter": 1.6, "slope_cm-1_per_GPa": 1.4, "kinetic_energy_and_motion": "O 44%, Bi 32%, Ru 24%"}, {"frequency_cm-1": 133, "symmetry": "Au", "allowed_in": "infrared", "gruneisen_parameter": 1.6, "slope_cm-1_per_GPa": 1.5, "kinetic_energy_and_motion": "Bi 54%, O 40%"}, {"frequency_cm-1": 133, "symmetry": "Ag", "allowed_in": "Raman", "gruneisen_parameter": 2.0, "slope_cm-1_per_GPa": 1.9, "kinetic_energy_and_motion": "Ru 82%"}, {"frequency_cm-1": 155, "symmetry": "Ag", "allowed_in": "Raman", "gruneisen_parameter": 0.6, "slope_cm-1_per_GPa": 0.7, "kinetic_energy_and_motion": "Ru 49%, O 46%"}, {"frequency_cm-1": 160, "symmetry": "Bg", "allowed_in": "Raman", "gruneisen_parameter": 0.2, "slope_cm-1_per_GPa": 0.2, "kinetic_energy_and_motion": "O 84%"}, {"frequency_cm-1": 161, "symmetry": "Au", "allowed_in": "infrared", "gruneisen_parameter": 0.3, "slope_cm-1_per_GPa": 0.3, "kinetic_energy_and_motion": "O 45%, Bi 34%, Ru 21%"}, {"frequency_cm-1": 165, "symmetry": "Ag", "allowed_in": "Raman", "gruneisen_parameter": 1.1, "slope_cm-1_per_GPa": 1.4, "kinetic_energy_and_motion": "O 54%, Ru 44%"}, {"frequency_cm-1": 186, "symmetry": "Au", "allowed_in": "infrared", "gruneisen_parameter": 0.2, "slope_cm-1_per_GPa": 0.3, "kinetic_energy_and_motion": "O 88%"}, {"frequency_cm-1": 202, "symmetry": "Bg", "allowed_in": "Raman", "gruneisen_parameter": 2.37, "slope_cm-1_per_GPa": 3.4, "kinetic_energy_and_motion": "O 53%, Ru 32%"}, {"frequency_cm-1": 203, "symmetry": "Bu", "allowed_in": "infrared", "gruneisen_parameter": 0.13, "slope_cm-1_per_GPa": 0.2, "kinetic_energy_and_motion": "O 85%"}, {"frequency_cm-1": 218, "symmetry": "Bu", "allowed_in": "infrared", "gruneisen_parameter": 1.14, "slope_cm-1_per_GPa": 1.8, "kinetic_energy_and_motion": "O 59%, Ru 40%"}, {"frequency_cm-1": 218, "symmetry": "Ag", "allowed_in": "Raman", "gruneisen_parameter": -0.27, "slope_cm-1_per_GPa": -0.4, "kinetic_energy_and_motion": "O 80%, Ru 19%"}, {"frequency_cm-1": 228, "symmetry": "Bu", "allowed_in": "infrared", "gruneisen_parameter": 2.97, "slope_cm-1_per_GPa": 4.8, "kinetic_energy_and_motion": "O 78%, Ru 21%"}, {"frequency_cm-1": 237, "symmetry": "Bg", "allowed_in": "Raman", "gruneisen_parameter": 1.22, "slope_cm-1_per_GPa": 2.1, "kinetic_energy_and_motion": "Ru 57%, O 41%"}, {"frequency_cm-1": 238, "symmetry": "Au", "allowed_in": "infrared", "gruneisen_parameter": 0.22, "slope_cm-1_per_GPa": 0.4, "kinetic_energy_and_motion": "O 71%, Ru 26%"}, {"frequency_cm-1": 249, "symmetry": "Au", "allowed_in": "infrared", "gruneisen_parameter": 0.98, "slope_cm-1_per_GPa": 1.7, "kinetic_energy_and_motion": "O 59%, Ru 40%"}, {"frequency_cm-1": 272, "symmetry": "Bu", "allowed_in": "infrared", "gruneisen_parameter": 0.73, "slope_cm-1_per_GPa": 1.4, "kinetic_energy_and_motion": "O 87%"}, {"frequency_cm-1": 272, "symmetry": "Ag", "allowed_in": "Raman", "gruneisen_parameter": 1.58, "slope_cm-1_per_GPa": 3.1, "kinetic_energy_and_motion": "O 75%, Ru 23%"}, {"frequency_cm-1": 282, "symmetry": "Bg", "allowed_in": "Raman", "gruneisen_parameter": 0.8, "slope_cm-1_per_GPa": 1.6, "kinetic_energy_and_motion": "O 53%, Ru 43%"}, {"frequency_cm-1": 284, "symmetry": "Ag", "allowed_in": "Raman", "gruneisen_parameter": 1.58, "slope_cm-1_per_GPa": 3.2, "kinetic_energy_and_motion": "O 79%, Ru 21%"}, {"frequency_cm-1": 287, "symmetry": "Au", "allowed_in": "infrared", "gruneisen_parameter": 0.34, "slope_cm-1_per_GPa": 0.7, "kinetic_energy_and_motion": "O 57%, Ru 40%"}, {"frequency_cm-1": 300, "symmetry": "Ag", "allowed_in": "Raman", "gruneisen_parameter": 2.24, "slope_cm-1_per_GPa": 4.8, "kinetic_energy_and_motion": "O 93%"}, {"frequency_cm-1": 310, "symmetry": "Au", "allowed_in": "infrared", "gruneisen_parameter": 0.71, "slope_cm-1_per_GPa": 1.6, "kinetic_energy_and_motion": "O 50%, Ru 49%"}, {"frequency_cm-1": 310, "symmetry": "Bu", "allowed_in": "infrared", "gruneisen_parameter": -0.12, "slope_cm-1_per_GPa": -0.3, "kinetic_energy_and_motion": "O 97%"}, {"frequency_cm-1": 316, "symmetry": "Bu", "allowed_in": "infrared", "gruneisen_parameter": 1.22, "slope_cm-1_per_GPa": 2.7, "kinetic_energy_and_motion": "Ru 50%, O 49%"}, {"frequency_cm-1": 318, "symmetry": "Bg", "allowed_in": "Raman", "gruneisen_parameter": 0.93, "slope_cm-1_per_GPa": 2.1, "kinetic_energy_and_motion": "O 92%"}, {"frequency_cm-1": 328, "symmetry": "Au", "allowed_in": "infrared", "gruneisen_parameter": 1.32, "slope_cm-1_per_GPa": 3.1, "kinetic_energy_and_motion": "O 60%, Ru 37%"}, {"frequency_cm-1": 332, "symmetry": "Ag", "allowed_in": "Raman", "gruneisen_parameter": 1.01, "slope_cm-1_per_GPa": 2.4, "kinetic_energy_and_motion": "O 97%"}, {"frequency_cm-1": 342, "symmetry": "Bg", "allowed_in": "Raman", "gruneisen_parameter": 0.8, "slope_cm-1_per_GPa": 1.9, "kinetic_energy_and_motion": "O 92%"}, {"frequency_cm-1": 351, "symmetry": "Bu", "allowed_in": "infrared", "gruneisen_parameter": 1.08, "slope_cm-1_per_GPa": 2.7, "kinetic_energy_and_motion": "O 76%, Ru 24%"}, {"frequency_cm-1": 359, "symmetry": "Bg", "allowed_in": "Raman", "gruneisen_parameter": 0.85, "slope_cm-1_per_GPa": 2.2, "kinetic_energy_and_motion": "O 56%, Ru 41%"}, {"frequency_cm-1": 359, "symmetry": "Au", "allowed_in": "infrared", "gruneisen_parameter": 1.19, "slope_cm-1_per_GPa": 3.0, "kinetic_energy_and_motion": "O 91%"}, {"frequency_cm-1": 362, "symmetry": "Ag", "allowed_in": "Raman", "gruneisen_parameter": 0.74, "slope_cm-1_per_GPa": 1.9, "kinetic_energy_and_motion": "O 91%"}, {"frequency_cm-1": 366, "symmetry": "Bu", "allowed_in": "infrared", "gruneisen_parameter": 0.73, "slope_cm-1_per_GPa": 1.9, "kinetic_energy_and_motion": "O 98%"}, {"frequency_cm-1": 393, "symmetry": "Ag", "allowed_in": "Raman", "gruneisen_parameter": 0.97, "slope_cm-1_per_GPa": 2.7, "kinetic_energy_and_motion": "O 80%, Ru 19%"}, {"frequency_cm-1": 415, "symmetry": "Bg", "allowed_in": "Raman", "gruneisen_parameter": 0.81, "slope_cm-1_per_GPa": 2.4, "kinetic_energy_and_motion": "O 75%, Ru 24%"}, {"frequency_cm-1": 420, "symmetry": "Bg", "allowed_in": "Raman", "gruneisen_parameter": 1.19, "slope_cm-1_per_GPa": 3.5, "kinetic_energy_and_motion": "O 96%; stretches Ru–O"}, {"frequency_cm-1": 427, "symmetry": "Ag", "allowed_in": "Raman", "gruneisen_parameter": 1.53, "slope_cm-1_per_GPa": 4.7, "kinetic_energy_and_motion": "O 93%; stretches Ru–O"}, {"frequency_cm-1": 432, "symmetry": "Au", "allowed_in": "infrared", "gruneisen_parameter": 0.73, "slope_cm-1_per_GPa": 2.2, "kinetic_energy_and_motion": "O 99%"}, {"frequency_cm-1": 440, "symmetry": "Au", "allowed_in": "infrared", "gruneisen_parameter": 0.99, "slope_cm-1_per_GPa": 3.1, "kinetic_energy_and_motion": "O 96%"}, {"frequency_cm-1": 446, "symmetry": "Bu", "allowed_in": "infrared", "gruneisen_parameter": 1.78, "slope_cm-1_per_GPa": 5.6, "kinetic_energy_and_motion": "O 97%; stretches Ru–O"}, {"frequency_cm-1": 471, "symmetry": "Bg", "allowed_in": "Raman", "gruneisen_parameter": 1.21, "slope_cm-1_per_GPa": 4.1, "kinetic_energy_and_motion": "O 99%"}, {"frequency_cm-1": 479, "symmetry": "Bu", "allowed_in": "infrared", "gruneisen_parameter": 1.21, "slope_cm-1_per_GPa": 4.1, "kinetic_energy_and_motion": "O 89%; stretches Ru–O"}, {"frequency_cm-1": 493, "symmetry": "Ag", "allowed_in": "Raman", "gruneisen_parameter": 1.83, "slope_cm-1_per_GPa": 6.4, "kinetic_energy_and_motion": "O 98%; stretches Ru–O"}, {"frequency_cm-1": 514, "symmetry": "Bg", "allowed_in": "Raman", "gruneisen_parameter": 0.74, "slope_cm-1_per_GPa": 2.7, "kinetic_energy_and_motion": "O 92%"}, {"frequency_cm-1": 516, "symmetry": "Ag", "allowed_in": "Raman", "gruneisen_parameter": 1.77, "slope_cm-1_per_GPa": 6.5, "kinetic_energy_and_motion": "O 99%; stretches Ru–O"}, {"frequency_cm-1": 526, "symmetry": "Au", "allowed_in": "infrared", "gruneisen_parameter": 1.1, "slope_cm-1_per_GPa": 4.1, "kinetic_energy_and_motion": "O 97%; stretches Ru–O"}, {"frequency_cm-1": 529, "symmetry": "Bu", "allowed_in": "infrared", "gruneisen_parameter": 1.63, "slope_cm-1_per_GPa": 6.2, "kinetic_energy_and_motion": "O 100%; stretches Ru–O"}, {"frequency_cm-1": 538, "symmetry": "Au", "allowed_in": "infrared", "gruneisen_parameter": 1.33, "slope_cm-1_per_GPa": 5.1, "kinetic_energy_and_motion": "O 94%; stretches Ru–O"}, {"frequency_cm-1": 559, "symmetry": "Bg", "allowed_in": "Raman", "gruneisen_parameter": 1.41, "slope_cm-1_per_GPa": 5.6, "kinetic_energy_and_motion": "O 92%; stretches Ru–O"}, {"frequency_cm-1": 596, "symmetry": "Ag", "allowed_in": "Raman", "gruneisen_parameter": 1.54, "slope_cm-1_per_GPa": 6.5, "kinetic_energy_and_motion": "O 99%; stretches Ru–O"}, {"frequency_cm-1": 614, "symmetry": "Au", "allowed_in": "infrared", "gruneisen_parameter": 1.52, "slope_cm-1_per_GPa": 6.6, "kinetic_energy_and_motion": "O 96%; stretches Ru–O"}, {"frequency_cm-1": 617, "symmetry": "Bg", "allowed_in": "Raman", "gruneisen_parameter": 1.73, "slope_cm-1_per_GPa": 7.6, "kinetic_energy_and_motion": "O 99%; stretches Ru–O"}, {"frequency_cm-1": 618, "symmetry": "Bu", "allowed_in": "infrared", "gruneisen_parameter": 0.83, "slope_cm-1_per_GPa": 3.6, "kinetic_energy_and_motion": "O 94%; stretches Ru–O"}, {"frequency_cm-1": 666, "symmetry": "Ag", "allowed_in": "Raman", "gruneisen_parameter": 0.72, "slope_cm-1_per_GPa": 3.4, "kinetic_energy_and_motion": "O 91%; stretches Ru–O"}, {"frequency_cm-1": 701, "symmetry": "Bu", "allowed_in": "infrared", "gruneisen_parameter": 0.93, "slope_cm-1_per_GPa": 4.6, "kinetic_energy_and_motion": "O 99%; stretches Ru–O"}, {"frequency_cm-1": 711, "symmetry": "Au", "allowed_in": "infrared", "gruneisen_parameter": 1.15, "slope_cm-1_per_GPa": 5.8, "kinetic_energy_and_motion": "O 99%; stretches Ru–O"}, {"frequency_cm-1": 730, "symmetry": "Bg", "allowed_in": "Raman", "gruneisen_parameter": 1.05, "slope_cm-1_per_GPa": 5.4, "kinetic_energy_and_motion": "O 99%; stretches Ru–O"}], "bulk_modulus_GPa": 140, "percent_change_of_axes_for_1_percent_of_volume": {"a": 0.46, "b": 0.22, "c": 0.29}}, "ground_state": {"method": "r²SCAN", "program": "dft", "energy_above_hull_meV_per_atom": 0, "magnetic_order": "antiferromagnetic"}, "notes_on_the_results": {"notes": ["Its harmonic spectrum, by frozen waves, has a mode of 15i cm⁻¹ at q = (1/2, 0, 0), so the crystal may distort at 0 K, and all of this is for the undistorted structure.", "The remaining notes are on the crystal's structure and ground state.", "The ground state's band edges weren't searched for again with spin–orbit coupling, so its gap with that may be too wide.", "Without a U, the gap in r²SCAN of a compound with moments on an open d shell can be several times too narrow."]}, "run_times": {"this_property": ["r²SCAN relaxation in a fixed cell, 9 runs (48 atoms, 72 k-points, spin-polarised): from 74 s (4 steps) to 2.7 min (7 steps) on 16 vCPUs (AMD EPYC), summing to 16 min.", "r²SCAN finite-difference Γ-point phonons with their ground state, 3 runs (48 atoms, 72 k-points, spin-polarised): 67 to 97 min each on 16 vCPUs (Intel Xeon), summing to 4.0 h.", "Together these used 69 vCPU-hours."]}}